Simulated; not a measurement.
{"formula": "Ag3PO4", "space_group": "Pmn2_1", "property": "refractive index and optical absorption", "method": {"name": "r²SCAN by independent particles, moved to HSE06's gap, without excitons, local fields, phonons or spin–orbit coupling", "program": "dft", "known_error": "In our tests on 54 crystals with direct gaps over 1.2 eV, it missed the refractive index measured below the gap by 3% on average, while Abbe numbers were about a quarter too high, and absorption near the edge was often only half the measured."}, "notes": ["The onsets share the error of HSE06's gap. In our tests on 80 compounds of Cu or Ag, HSE06 missed the measured gap by 0.35 eV on average, and was usually too narrow.", "The remaining notes are on the crystal's structure and ground state.", "r²SCAN puts Cu's and Ag's filled d levels too high, so such a compound's gap is typically 0.8 to 1.5 eV too narrow, and can close."], "caution": "Some of these results are doubtful; see the notes after them.", "values": {"refractive_index_at_long_wavelengths": 1.93, "electronic_permittivity": 3.73, "refractive_index_at_589_nm": 2.01, "refractive_index_at_589_nm_by_polarisation": {"along a": 2.05, "along b": 1.99, "along c": 2.0}, "birefringence_at_long_wavelengths": 0.037, "birefringence_at_589_nm": 0.062, "abbe_number": null, "onset_of_direct_absorption_at_1_per_μm_eV": 2.58, "onset_above_band_gap_eV": 0.69, "onset_of_direct_absorption_at_10_per_μm_eV": 4.28, "direct_absorption_at_589_nm_per_μm": 0.083, "efficiency_of_an_ideal_solar_cell_0.5_μm_thick_by_direct_absorption_percent": 10.5}, "measured": ["Measured on Ag3PO4 (cubic, H2_1 type): refractive index 1.975 (at 589 nm).", "Measured on Ag3PO4 (P-43n): refractive index 1.975 (powder, at 589 nm, grain immersion in index oils).", "Measured on Ag3PO4 (cubic H2_1, P-43n): refractive index 1.975 (at 589 nm)."], "structure": {"cell": {"a": 6.737, "b": 6.17, "c": 5.415}, "sites": [["Ag", "2a", 0, 0.1896, 0], ["Ag", "4b", 0.2128, 0.2924, 0.4663], ["P", "2a", 0, 0.7933, 0.4612], ["O", "2a", 0, 0.0129, 0.5976], ["O", "2a", 0, 0.8275, 0.179], ["O", "4b", 0.1872, 0.6629, 0.5385]], "relaxed_in": "r²SCAN", "starting_structure": "a calculated one from the Open Quantum Materials Database"}, "ground_state": {"method": "r²SCAN", "program": "dft", "energy_above_hull_meV_per_atom": 24, "magnetic_order": "none"}, "notes_on_the_results": {"notes": ["Every transition is moved up by 1.19 eV, which makes the least direct gap 1.89 eV, as in HSE06. That is also its band gap, to within 0.02 eV.", "The transition across r²SCAN's least direct gap, at Γ, is forbidden or nearly so: its Kane energy 2|p|²/m is under 0.01 eV. No transition at that point up to 3.0 eV higher has a mean Kane energy of 1 eV.", "Direct absorption that is under 1 per μm, but can still matter in a thick piece, begins at the least direct gap of 1.89 eV.", "Some polarisation reaches 1 per μm at 2.52 eV, and at 2.75 eV all of them do, a spread of 0.23 eV. By axis, it is first reached at 2.52 eV along a, 2.55 eV along b and 2.75 eV along c.", "Up to 9 eV, the mean ε₂, smoothed, has a peak of 1.3 at 5.0 eV.", "Light of 589 nm lies above the direct gap, so the index there is the real part of a complex one, which we haven't tested and which can change fast with the wavelength. The mean index rises by 0.0769 from 656 to 486 nm, for an Abbe number of 13.2, which doesn't count, since the crystal absorbs at or near those wavelengths.", "Sunlight (AM1.5G) offers 17.4 mA/cm² above the band gap of 1.88 eV, of which a film 500 nm thick on a mirror, with no reflection at its front, absorbs 7.3. With only the radiative loss of a perfect absorber with that gap, a film's efficiency would be 10.5%. That is as uncertain as the absorption near the edge.", "The shift exceeds the gap that it corrects, so the strength of the absorption near the edge is uncertain.", "The remaining notes are on the crystal's structure and ground state.", "The crystal lies 24 meV per atom above another structure of this formula, one built by analogy with a form of Ag₃VO₄, in space group C2/c.", "Another structure of this formula, a measured one (COD 1007043) in space group P-43n, lies 12 meV per atom below the crystal."]}, "run_times": {"this_property": ["HSE06 single point with band energies (16 atoms, 90 k-points, bands at 7 k-points): 59 s on 16 vCPUs (AMD EPYC).", "r²SCAN single point with independent-particle optics, 2 runs (16 atoms, 160 k-points): 42 s (1 k-point for the optics, 21 empty bands) and 8.8 min (49 empty bands) on 4 vCPUs (AMD EPYC).", "Together these used 54 vCPU-minutes."]}}